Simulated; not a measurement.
{"subject": "A step of wet etching: the Al–O bond of [Al(OH)₃–OSi(OH)₃]⁻, attacked in water by water, with 3 further water molecules", "context": "The cluster is a free molecule that stands for one site of a silicate of Al, with no lattice to hold it. A metal starts with at most four neighbours here, fewer than it has in many solids, and so may react far more easily than its film. Its levels include its uptake of water, which is taken to be fast, so they aren't like for like with a nonmetal's. It can take up only the case's own few waters, which it shares with any second metal, so it may still have too few. The etchant is met in rinses and every aqueous bath. Clusters and etchants are crossed systematically, so this needn't be a workable etch, and one step's rate isn't a film's etch rate.", "cluster_smiles": "O[Si](O)(O)[O:2][Al-:1]([OH])([OH])[OH]", "etchant_smiles": "[OH2:3]", "numbered_atoms": "1 is the centre, 2 leaves it, and 3 or an atom like it attacks. Protons on N, O, S and halogens are free to move, so the names are of the starting forms.", "total_charge": -1, "method": {"search": "A learned potential (OrbMol-v2), with a correction for the solvent that we fitted to DFT, searched at random for the complexes, intermediates and saddles, with protons passing directly or by way of the other molecules. It kept only paths on which the named etchant breaks the named bond, though a water may bind the centre too, and which leave the cluster's other bonds whole. So an attack by another of the molecules, on another bond or on a capping group may be faster. It also left out structures with a further bridge to a metal, which can be much lower. Most of that search ran on a quicker network that we taught to copy the potential, which then refined the lowest. A second search tried more of the waters on each metal, and other ways of sharing them and their protons, at the minima and saddles of the likelier paths, and a third did so again at those that then seemed to decide the barrier. DFT converged those that seemed clearly lower, and ωB97M-V chose among them. B3LYP-D4 binds each of a metal's ligands about 10 kJ/mol more weakly than ωB97M-V. That, and its liking for H₃O⁺, were then allowed for in choosing those forms, the paths and the side wells. All structures are closed shells, so no path by way of radicals, or of the solid's own electrons and holes, was searched.", "structures_and_vibrations": "B3LYP-D4 in PySCF, in a C-PCM continuum of water with SMD's radii (but at least 2 Å for metals), then converged the lowest candidates, followed each saddle downhill to both its ends by relaxations in short steps, and gave the vibrations, by differences of its forces. Its basis is def2-SVP on H to F, and def2-TZVP on heavier atoms without the main groups' f functions, with diffuse functions on N, chalcogens and halogens. Every structure, vibration and energy here is from DFT or beyond. ", "energies": "Final energies are single points by PySCF, in the def2-TZVPD basis with density fitting, in SMD's continuum of water at 25 °C, with SMD18's radii for Br and I and at least 2 Å for each metal. Elements past Kr have def2's scalar-relativistic core potentials, and there is no other relativity, no spin–orbit coupling and no counterpoise correction. The second continuum is C-PCM, with 1.2 times the van der Waals radii (1.32 Å for H, and at least 2.4 Å for metals) and no surface tensions. The values in a vacuum are on the same structures. There most ions with two or more negative charges don't bind their last electrons, which only the basis holds in. CCSD(T) is a composite estimate of its basis limit in a vacuum, with ωB97M-V's solvation energy added: Hartree–Fock in quadruple zeta, MP2's correlation extrapolated from triple and quadruple zeta (both by PySCF), and Psi4's DLPNO-CCSD(T) less its local MP2 in triple zeta, with its normal cut-offs, but for a tight one on pairs and looser ones on triples. The bases are jun-cc-pV(n+d)Z for H, B to F and Al to Cl, cc-pwCVnZ for the d block, and aug-cc-pwCVnZ less its highest diffuse shell for the heavier p block, with core potentials from Cu on. The d block's outer cores and the heavier p block's d shells are correlated, and other cores are frozen. On 14 small reactions of ours, the local approximation was 0.014 eV (0.6% of their mean size) from canonical CCSD(T) on average, and at most 0.04 eV (3%), and bound every complex a little too weakly.", "charges_and_bond_orders": "Charges, Wiberg's bond orders (both in intrinsic atomic orbitals) and frontier levels are ωB97M-V's in SMD. Atoms are numbered by their lines in that point's own structure, and angles are in degrees.", "free_energies": "A free energy adds to each method's energy the zero-point and thermal terms of a rigid rotor and harmonic oscillator, with Grimme's free-rotor entropy for soft modes, at 1 mol/L. Each state is the lowest arrangement that was found for it, with no symmetry number or entropy of conformers, so values are for one bond. Changes of conformer and of hydrogen bonds, the moves of protons away from an intermediate's centre or within the reactants' and products' complexes, and a metal's uptake of water are all taken to be fast.", "barriers_and_rates": "The barrier is the largest rise in free energy along the path, from the separate reactants, their complex, or any intermediate that is reached before that rise's top. B3LYP-D4, with estimated thermal terms, judges which minima off the path are so reached. But where such a minimum seemed deep enough to raise the barrier, and its way in lay within about 30 kJ/mol of that top, ωB97M-V at 25 °C settles it for all methods. Every method's barrier is along the path that is lowest by ωB97M-V, which needn't be its own lowest. Rates are Eyring's, with no tunnelling or recrossing. The continuum is that of pure water at 25 °C at every temperature, which is a rough stand-in for a hot or concentrated bath, and its own entropy is counted in the energy. Bringing molecules together costs a gas's entropy here, so a barrier from the separate reactants probably grows too fast with temperature, by roughly 15 kJ/mol in 100 K, and these rates give no reliable activation energy."}, "known_errors": "These calculations missed their check against measurements, in every method. On 31 measured rates of molecules in water, ωB97M-V's barriers are 13 kJ/mol (17%) off on average, which is over a hundredfold in rate. It orders 49 of 53 clearly different pairs of molecules' rates rightly, but its differences are about as far off as the measured ones are large. Against 19 etch rates of Si, Ge and their compounds, each taken as one site's barrier, it's 27 kJ/mol (30%) off, and orders only 16 of 21 clear pairs rightly, so it doesn't predict selectivities. Its 22 activation energies are 30 kJ/mol (51%) too low on average. No molecule tested an oxidation, fluoride's attack on Si, or any bond of Si or Ge but Si–O, and nothing tested HfO₂, ZrO₂, a low-k film or any III–V compound but AlN. For metals, ωB97M-V's barriers are 15 kJ/mol (29%) too low on average for eight exchanges on dissolved Al and Ga. Against nine etch rates of metals' oxides they are 44 (54%) too low, and order only 8 of 14 clear pairs rightly. In our own tests, three new searches in place of the one, with an earlier and less thorough way of following them up, moved 102 barriers by 4 kJ/mol (6%) on average, 13 of them by over 10, and by at most 26. Converging and vibrating the structures again in a triple-zeta basis on every atom moved 21 smaller cases' barriers by 1.2 kJ/mol (1.4%) on average, and by at most 4. The forces leave out the grid's response. Adding it, on a finer grid, moved 34 structures' free energies by 0.3 kJ/mol on average (0.4% of a typical barrier), and by at most 3.", "separate_reactants": {"about": "The zero of every level is the cluster alone at 1 mol/L, and the etchant together with its waters at 13.8 mol/L, which is pure water's 55.3 shared among such clusters, each in the continuum. Its metal has taken up no more water there, so the other levels include any that it then binds.", "cluster": {"centre": "Al2", "centre's_charge": 1.51, "centre's_neighbours": [{"atoms": "Al2–O5", "group": "O(Si), which leaves", "length_ang": 1.773, "bond_order": 0.53, "charge": -1.09, "hydrogen_bonds_accepted": 0}, {"atoms": "Al2–O1", "group": "OH", "length_ang": 1.759, "bond_order": 0.62, "charge": -1.0, "hydrogen_bonds_accepted": 0, "angle_from_the_leaving_atom": 112}, {"atoms": "Al2–O3", "group": "OH", "length_ang": 1.759, "bond_order": 0.62, "charge": -1.0, "hydrogen_bonds_accepted": 0, "angle_from_the_leaving_atom": 113}, {"atoms": "Al2–O4", "group": "OH", "length_ang": 1.779, "bond_order": 0.57, "charge": -0.96, "hydrogen_bonds_accepted": 1, "angle_from_the_leaving_atom": 101}], "highest_filled_eV": -10.406, "lowest_empty_eV": 0.567}, "etchant_with_its_waters": {"molecules": "4 H₂O", "highest_filled_eV": -11.552}}, "mechanism": "hydrolysis, in which the metal's uptake of water isn't counted as a step of its own", "lowest_path_found": [{"point": "the reactants' complex", "molecules": "AlSiH₆O₇⁻ + 4 H₂O", "free_energy_at_25_C_kJ_per_mol": {"ωB97M-V": -0.2, "PBE0-D3(BJ)": -6.5, "r²SCAN-D4": -10.2, "LC-ωPBE-D3(BJ)": 0.6, "ωB97M-V in C-PCM": -6.9}, "energy_without_thermal_terms_by_ωB97M-V_kJ_per_mol": -63.7, "centre": "Al6", "centre's_charge": 1.51, "centre's_neighbours": [{"atoms": "Al6–O5", "group": "O(Si), which leaves", "length_ang": 1.749, "bond_order": 0.56, "charge": -1.08, "hydrogen_bonds_accepted": 0}, {"atoms": "Al6–O7", "group": "OH", "length_ang": 1.757, "bond_order": 0.64, "charge": -0.99, "hydrogen_bonds_accepted": 0, "angle_from_the_leaving_atom": 113}, {"atoms": "Al6–O8", "group": "OH", "length_ang": 1.767, "bond_order": 0.58, "charge": -0.95, "hydrogen_bonds_accepted": 1, "angle_from_the_leaving_atom": 106}, {"atoms": "Al6–O9", "group": "OH", "length_ang": 1.788, "bond_order": 0.53, "charge": -0.91, "hydrogen_bonds_accepted": 2, "angle_from_the_leaving_atom": 104}]}, {"point": "saddle 1", "what": "Between the two ends of its descents, Al6–O5 breaks.", "unstable_mode_per_cm": "96i", "that_mode_mostly_changes": ["O5–Al6"], "free_energy_at_25_C_kJ_per_mol": {"ωB97M-V": 55.0, "PBE0-D3(BJ)": 56.9, "r²SCAN-D4": 46.5, "LC-ωPBE-D3(BJ)": 57.7, "ωB97M-V in C-PCM": 49.7}, "energy_without_thermal_terms_by_ωB97M-V_kJ_per_mol": -5.0, "centre": "Al6", "centre's_charge": 1.46, "centre's_neighbours": [{"atoms": "Al6–O5", "group": "OH(Si), which leaves", "length_ang": 2.275, "bond_order": 0.2, "charge": -0.86, "hydrogen_bonds_accepted": 0}, {"atoms": "Al6–O7", "group": "OH", "length_ang": 1.81, "bond_order": 0.57, "charge": -1.01, "hydrogen_bonds_accepted": 0, "angle_from_the_leaving_atom": 174}, {"atoms": "Al6–O8", "group": "OH", "length_ang": 1.795, "bond_order": 0.54, "charge": -0.93, "hydrogen_bonds_accepted": 1, "angle_from_the_leaving_atom": 83}, {"atoms": "Al6–O9", "group": "OH", "length_ang": 1.809, "bond_order": 0.51, "charge": -0.91, "hydrogen_bonds_accepted": 2, "angle_from_the_leaving_atom": 79}, {"atoms": "Al6–O12", "group": "OH", "length_ang": 1.793, "bond_order": 0.56, "charge": -0.95, "hydrogen_bonds_accepted": 1, "angle_from_the_leaving_atom": 79}]}, {"point": "the products' complex", "molecules": "SiH₄O₄ + AlH₄O₄⁻ + 3 H₂O", "free_energy_at_25_C_kJ_per_mol": {"ωB97M-V": 18.3, "PBE0-D3(BJ)": 8.5, "r²SCAN-D4": 4.5, "LC-ωPBE-D3(BJ)": 18.5, "ωB97M-V in C-PCM": 12.2}, "energy_without_thermal_terms_by_ωB97M-V_kJ_per_mol": -43.6, "centre": "Al6", "centre's_charge": 1.53, "centre's_neighbours": [{"atoms": "Al6–O5", "group": "OH(Si), which leaves", "length_ang": 5.272, "bond_order": 0, "charge": -0.95, "hydrogen_bonds_accepted": 0}, {"atoms": "Al6–O7", "group": "OH", "length_ang": 1.786, "bond_order": 0.52, "charge": -0.9, "hydrogen_bonds_accepted": 2}, {"atoms": "Al6–O8", "group": "OH", "length_ang": 1.755, "bond_order": 0.65, "charge": -0.99, "hydrogen_bonds_accepted": 0}, {"atoms": "Al6–O9", "group": "OH", "length_ang": 1.776, "bond_order": 0.56, "charge": -0.94, "hydrogen_bonds_accepted": 1}, {"atoms": "Al6–O12", "group": "OH", "length_ang": 1.766, "bond_order": 0.58, "charge": -0.95, "hydrogen_bonds_accepted": 1}]}], "barrier": {"at_25_C_kJ_per_mol": {"ωB97M-V": 55.2, "PBE0-D3(BJ)": 63.4, "r²SCAN-D4": 56.6, "LC-ωPBE-D3(BJ)": 57.7, "ωB97M-V in C-PCM": 56.7}, "range_over_the_methods_kJ_per_mol": 8.2, "that_range_as_percent_of_ωB97M-V's_barrier": 15, "by_ωB97M-V_it_runs": "from the reactants' complex to saddle 1", "its_parts_by_ωB97M-V_kJ_per_mol": {"energy_in_a_vacuum": 41.5, "the_continuum": 17.2, "zero_point_energy": -5.3, "thermal_enthalpy": -1.2, "minus_T_times_entropy": 3.0}, "the_same_rise_by_the_structures'_B3LYP-D4_kJ_per_mol": 67.2}, "rates": [{"celsius": 25, "barrier_by_ωB97M-V_kJ_per_mol": 55.2, "log10_of_the_rate_per_second_in_pure_water": {"ωB97M-V": 3.1, "PBE0-D3(BJ)": 1.7, "r²SCAN-D4": 2.9, "LC-ωPBE-D3(BJ)": 2.7, "ωB97M-V in C-PCM": 2.9}}, {"celsius": 80, "barrier_by_ωB97M-V_kJ_per_mol": 65.4, "log10_of_the_rate_per_second_in_pure_water": {"ωB97M-V": 3.2, "PBE0-D3(BJ)": 2.9, "r²SCAN-D4": 4.4, "LC-ωPBE-D3(BJ)": 2.8, "ωB97M-V in C-PCM": 4.0}}, {"celsius": 160, "barrier_by_ωB97M-V_kJ_per_mol": 80.7, "log10_of_the_rate_per_second_in_pure_water": {"ωB97M-V": 3.2, "PBE0-D3(BJ)": 3.0, "r²SCAN-D4": 4.3, "LC-ωPBE-D3(BJ)": 2.9, "ωB97M-V in C-PCM": 3.9}}], "net_reaction": {"about": "That bond's reaction with the neutral reagent, between separate molecules in the continuum with no explicit water, each at 1 mol/L but for water, which is pure. Against eight measured equilibria, ωB97M-V's net reactions are 28 kJ/mol (109%) too favourable for the four in which HF replaces a borate's OH, and 6 (47%) off on average for the rest.", "smiles": "O + [OH][Al-]([OH])([OH])[O][Si](O)(O)O >> O[Si](O)(O)O + [OH][Al-]([OH])([OH])[OH]", "free_energy_at_25_C_kJ_per_mol": {"ωB97M-V": 23.9, "PBE0-D3(BJ)": 25.4, "r²SCAN-D4": 25.4, "LC-ωPBE-D3(BJ)": 24.9, "CCSD(T)": 24.9, "ωB97M-V in C-PCM": 31.6}, "energy_without_thermal_terms_by_ωB97M-V_kJ_per_mol": 47.0}, "starts_in_the_search": 9542, "series": ["[M(OH)₃–OSi(OH)₃]⁻, in which what changes is the element M", "[Al(OH)₃–OSi(OH)₃]⁻ with each etchant"], "structures_ang": {"the separate cluster": ["O 1.105 -1.327 -2.375", "Al 0.993 -0.065 -1.155", "O 2.656 0.481 -0.985", "O -0.158 1.234 -1.548", "O 0.311 -0.672 0.365", "Si -0.845 -0.169 1.360", "O -0.302 0.356 2.824", "O -1.900 -1.383 1.733", "O -1.627 1.117 0.699", "H 0.286 -1.773 -2.626", "H 2.823 1.187 -0.347", "H 0.060 1.892 -2.220", "H 0.039 -0.305 3.444", "H -2.213 -1.940 1.004", "H -1.228 1.368 -0.175"], "the reactants' complex": ["O 1.524 -1.660 -1.684", "Si 0.314 -1.537 -0.579", "O -1.095 -1.056 -1.309", "O 0.058 -3.062 -0.040", "O 0.712 -0.517 0.598", "Al 0.609 1.137 1.156", "O 1.766 1.510 2.426", "O -1.018 1.335 1.816", "O 0.896 2.121 -0.309", "O -2.771 -0.538 0.933", "O -0.922 1.496 -2.204", "O 2.610 0.839 -1.997", "O -1.902 -2.963 1.874", "H 1.995 -0.805 -1.854", "H -1.079 -0.142 -1.701", "H -0.630 -3.134 0.669", "H 2.700 1.536 2.181", "H -1.322 2.216 2.071", "H 1.052 3.069 -0.196", "H -2.363 -0.717 0.059", "H -2.192 0.179 1.305", "H -0.248 1.813 -1.542", "H -0.475 1.543 -3.062", "H 2.048 1.365 -1.370", "H 3.509 0.897 -1.638", "H -1.510 -2.855 2.754", "H -2.266 -2.069 1.643"], "saddle 1": ["O 2.915 -0.281 0.787", "Si 1.846 -0.928 -0.266", "O 1.171 -2.324 0.222", "O 2.708 -1.148 -1.643", "O 0.591 0.122 -0.465", "Al -1.588 0.119 0.186", "O -3.302 0.294 0.742", "O -1.156 -1.492 0.847", "O -0.953 1.551 1.091", "O -0.225 -1.603 -2.990", "O 0.780 2.804 -0.499", "O -1.768 0.174 -1.597", "O 1.318 1.073 2.543", "H 2.456 0.215 1.516", "H 0.218 -2.166 0.535", "H 2.179 -1.467 -2.394", "H -3.923 -0.363 0.399", "H -1.855 -1.950 1.331", "H 0.470 1.231 2.046", "H -0.782 -0.962 -2.471", "H -0.296 -2.434 -2.500", "H -1.633 2.023 1.590", "H 0.820 1.075 -0.617", "H -2.688 0.218 -1.890", "H 0.094 2.559 0.180", "H 1.063 0.534 3.307", "H 1.539 3.128 0.010"], "the products' complex": ["O 0.953 2.004 -0.507", "Si 0.616 2.087 1.088", "O 0.639 3.671 1.532", "O -0.827 1.375 1.396", "O 1.764 1.442 2.050", "Al -1.440 -0.690 -1.553", "O 0.226 -0.147 -1.899", "O -2.174 -1.015 -3.113", "O -2.289 0.548 -0.604", "O -0.833 -1.358 2.140", "O 1.917 -1.229 1.903", "O -1.384 -2.051 -0.428", "O 2.200 -1.647 -0.808", "H 0.681 1.195 -1.029", "H 0.056 4.277 1.051", "H -1.416 1.116 0.616", "H 0.439 0.027 -2.827", "H -3.095 -1.308 -3.128", "H -2.655 1.294 -1.097", "H -0.870 -0.382 2.060", "H 0.952 -1.396 2.042", "H 1.872 0.449 2.017", "H 2.056 -1.403 0.940", "H -0.848 -2.813 -0.684", "H -1.057 -1.663 1.221", "H 1.488 -1.098 -1.233", "H 3.032 -1.285 -1.148"]}, "run_times": ["search by a learned potential (OrbMol-v2) plus a model of solvation (27 atoms): 706 s on 32 vCPUs (AMD EPYC).", "convergence of saddles, with the descents to their ends, by B3LYP-D4 in C-PCM water, in PySCF, 2 runs (27 atoms): 432 to 1,041 s each on 8 vCPUs (AMD EPYC).", "relaxation of the lowest candidates by B3LYP-D4 in C-PCM water, in PySCF, 3 runs (15 to 27 atoms): 170 to 438 s each on 8 vCPUs (AMD EPYC, Intel Xeon).", "search by a learned potential (OrbMol-v2) plus a model of solvation, 5 runs (12 to 27 atoms): 147 to 1,089 s each on 16 vCPUs (AMD EPYC, Intel Xeon).", "vibrations by B3LYP-D4 in C-PCM water, in PySCF, 4 runs (27 atoms): 426 to 677 s each on 32 vCPUs (AMD EPYC).", "def2-TZVPD single points in PySCF, in four functionals in SMD water, and in ωB97M-V also in C-PCM and a vacuum, 4 runs (27 atoms): 546 to 661 s each on 8 vCPUs (AMD EPYC, Intel Xeon).", "vibrations by B3LYP-D4 in C-PCM water, in PySCF (15 atoms): 213 s on 16 vCPUs (AMD EPYC).", "relaxation of the lowest candidates by B3LYP-D4 in C-PCM water, in PySCF, 4 runs (3 to 12 atoms): 17 to 133 s each on 4 vCPUs (AMD EPYC).", "vibrations by B3LYP-D4 in C-PCM water, in PySCF, 4 runs (3 to 12 atoms): 7 to 235 s each on 4 vCPUs (AMD EPYC, Intel Xeon).", "search by a learned potential (OrbMol-v2) plus a model of solvation, 3 runs (3 to 9 atoms): 10 to 208 s each on 4 vCPUs (AMD EPYC).", "def2-TZVPD single points in PySCF, in four functionals in SMD water, and in ωB97M-V also in C-PCM and a vacuum, 5 runs (3 to 15 atoms): 18 to 252 s each on 4 vCPUs (AMD EPYC, Intel Xeon)."]}